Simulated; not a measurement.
{"fragment": "CH", "formula": "CH", "covered_by": "Si*, 14 in the cell, or 14.4 a nm²", "face": "CsCl-type RuSi(110)", "about": "Part of a network of reactions for the thermal atomic layer deposition of RuSi on itself. The slab was cut from the crystal at rev-vdW-DF2's lattice (a = 2.931 Å), and is 6.3 Å thick, with its lowest 50% of atoms held and Ru and Si outermost. In rev-vdW-DF2 it had the lowest surface energy of 8 endings of 5 low-index faces that aren't polar, each in its smallest cell, at chemical potentials midway between those of the film's equilibria with its two neighbouring solids. In rev-vdW-DF2's tests of this slab with Cl, CO and an adatom, a finer k-mesh than the energies' moved an energy of adsorption by up to 0.03 eV (1.5%), a wider cell (where the site was the same) by 0.02 eV (1.1%), and more held layers by 0.04 eV (2.2%), where the percentages are of those energies' mean size. The film is taken to be this form of the crystal, though it may grow in another, or be amorphous.", "method": "Plane-wave PAW DFT in our DFT code. rev-vdW-DF2 made the structures and vibrations, from starts that learned potentials proposed, and r²SCAN+rVV10, optB88-vdW and RPBE are single points on those structures. optB88-vdW is close kin to rev-vdW-DF2, so their agreement shows little. RPBE has no dispersion, so it binds large fragments too weakly, to the slab and to each other. A star marks what is adsorbed. Energies are electronic, with no zero-point energy unless they say so. PET-MAD ran with D3 dispersion. The slab is Ru32Si32, with its lowest 32 atoms held, in a cell of 0.97 nm² by 22.5 Å, with a dipole correction. Its k-mesh is 2×2 shifted for structures and 3×3 for energies, which are extrapolated from a Gaussian smearing of 0.2 eV. Each energy had a search for lower electronic states. rev-vdW-DF2's also tested for a magnet, and the other methods have spin only where it found one. In a bond or a structure the slab's atoms are marked (s) and the layer's (l), and z is from the slab's highest atom under the layer alone. Atoms count as bonded within 1.22 times the sum of their covalent radii plus 0.1 Å, and hollows of different stacking aren't told apart. Wavenumbers are with the slab held still, so by the reduced mass the stretch of a bond to one of its atoms is too low, by up to about half where that atom is much the lighter. The layer is held still too, so the stretch of a heavy atom's bond to one of its light atoms can be several times too low. The layer serves as the surface. Its atoms stay near their places in the lowest arrangement found in which all touch the slab, and none of the slab's moves by over about 1.8 Å. Each energy is taken against that layer alone. Whatever the equation names is added to the whole layer. Whether such a layer would form, or last at a process's temperature, isn't tested here.", "the_layer_alone_in_rev-vdW-DF2": {"copies_by_their_bonds": {"Si to 1 Ru and 1 Si": 10, "Si to 2 Ru and 1 Si": 4}, "contacts_of_bonding_length_between_copies": {"Si–Si": 22}}, "known_errors": ["Against 9 binding energies of H, O and small molecules on Ru, Rh and Ir, derived from measurements, the mean absolute error was 0.33 eV (29% of the mean size) in rev-vdW-DF2, 0.49 (43%) in r²SCAN+rVV10, 0.33 (29%) in optB88-vdW and 0.29 (25%) in RPBE. In rev-vdW-DF2, all of them were too strong. RPBE's error is mostly that of NH₃ and two alkanes, which it binds too weakly or not at all. In rev-vdW-DF2, 7 differences between them of over 0.2 eV (0.61 on average) were 25% off, and 100% had the right sign. So rev-vdW-DF2 missed our pass mark (0.2 eV and 25%, with differences under 50% off and 85% right in sign). Trends between faces are barely tested. No measured case had a halogen, a precursor or a large ligand, or was on Mo or a compound.", "That check is of clean faces. Among spectators only two values were checked, water's binding among O on Ru and CO's barrier to burning among O on Rh (with 0.44 of a layer, against the measured 0.5), and the mean absolute error was 0.18 eV (20% of the mean size) in rev-vdW-DF2, 0.33 (37%) in r²SCAN+rVV10, 0.18 (21%) in optB88-vdW and 0.27 (30%) in RPBE. These are too few for a pass.", "A lower arrangement may exist. A fragment that is no step's reactant has seldom had such a start.", "Of 161 random states and tops on covered faces, a search twice as long from another seed found one lower by over 0.1 eV for 29 (18%), by 1.12 eV at most, and only a higher one for 25. It found one for 1 of the 2 that had none.", "In 14 random cases with no spin in the narrower cells, VASP's r²SCAN+rVV10 gave the saddles' heights over their two ends within 0.008 eV of this program's on average (1.0% of their mean size), and 0.04 eV at worst."], "search": "The learned potential PET-MAD relaxed 32 starts, and then 16 changes to the lowest. Another learned potential relaxed the lowest again, with more starts. DFT relaxed 5 of the proposed structures.", "reaction": "CH4(g) → CH* + 1.5 H2(g)", "its_energy_eV": {"covered": {"rev-vdW-DF2": 0.51, "r²SCAN+rVV10": 0.66, "optB88-vdW": 0.32, "RPBE": 0.91, "range": "0.59 eV, 98% of their mean size (0.34 eV without RPBE)", "signs": "agree"}, "clean": {"rev-vdW-DF2": 1.54, "r²SCAN+rVV10": 1.69, "optB88-vdW": 1.55, "RPBE": 2.04}}, "rise_from_the_clean_face_eV": {"rev-vdW-DF2": -1.04, "r²SCAN+rVV10": -1.03, "optB88-vdW": -1.24, "RPBE": -1.13, "range": "0.21 eV, 19% of their mean size (0.21 eV without RPBE)", "signs": "agree"}, "in_rev-vdW-DF2": {"bonded": "C to 3 Si", "bonded_on_the_clean_face": "C to 2 Ru and 1 Si", "bonds_to_the_slab_Å": {"C1–Si(l)": [1.89, 1.93, 1.93]}, "own_bonds_Å": {"C1–H2": 1.1}, "bader_charge_e": -1.9, "bader_charges_e": {"C1": -1.96, "H2": 0.05}, "work_function_eV": {"the_layer_alone": 4.31, "with_it": 4.17}, "wavenumbers_cm-1": "502 537 611 905 906 2963", "structure_Å": "C1 0.00 0.00 2.92; H2 0.06 -0.04 4.02; Si(l) 0.09 1.83 2.29; Si(l) 1.42 -0.97 2.13; Si(l) -1.64 -0.79 2.26"}, "doubts": ["Some of these results are doubtful; see the notes after them."], "notes_on_the_results": {"doubts": ["CH* moves distant atoms of the slab or the layer by up to 0.86 Å, so its energy may include a change of the face itself.", "In rev-vdW-DF2 1 of 5 starts of CH* didn't stay as they were. The lowest of those moved an atom of the surface by 1.6 Å, 0.12 eV above the given state."]}, "run_times": ["a search for a fragment's layers with the learned potential PET-MAD (84 atoms): 1,604 s on 16 vCPUs (AMD EPYC).", "anneals by molecular dynamics, and relaxations with a learned potential, and not DFT (78 atoms): 102 s on one shared H100.", "relaxations with a learned potential, and not DFT, 2 runs (78 to 80 atoms): 2 to 7 s each on one shared H100.", "rev-vdW-DF2 relaxation of a slab in our DFT code, 10 runs (78 to 80 atoms): 53 to 214 s each on 16 vCPUs (AMD EPYC, Intel Xeon).", "rev-vdW-DF2 single point on a slab in our DFT code, with a search for lower electronic states, 3 runs (78 to 80 atoms): 16 to 555 s each on 16 vCPUs (AMD EPYC, Intel Xeon).", "a search for a fragment's poses with the learned potential PET-MAD (80 atoms): 342 s on 16 vCPUs (Intel Xeon).", "r²SCAN+rVV10 single point on a slab in our DFT code, with a search for lower electronic states, 2 runs (78 to 80 atoms): 140 to 178 s each on 16 vCPUs (AMD EPYC, Intel Xeon).", "optB88-vdW single point on a slab in our DFT code, with a search for lower electronic states, 2 runs (78 to 80 atoms): 36 to 67 s each on 16 vCPUs (AMD EPYC, Intel Xeon).", "RPBE single point on a slab in our DFT code, with a search for lower electronic states, 2 runs (78 to 80 atoms): 33 s each on 16 vCPUs (AMD EPYC, Intel Xeon).", "rev-vdW-DF2 force constants of an adsorbate by finite differences in our DFT code (80 atoms): 639 s on 16 vCPUs (Intel Xeon)."]}